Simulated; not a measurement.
{"material": "amorphous Hf₀.₉P₀.₁O₂.₀₅ on monolayer MoS₂", "family": "amorphous insulators on monolayer channels", "design": {"channel": "MoS2", "host": "Hf", "guest": "P", "share": 0.1, "nitrogen": 0}, "what": "one periodic stack of amorphous Hf₀.₉P₀.₁O₂.₀₅ and monolayer MoS₂, with two interfaces", "formula": "Hf33Mo12H8O80P4S24", "method": "A stack is periodic, with one perfect trigonal prismatic sheet of 12 formula units between the two faces of a film of the insulator. The film was melted and quenched alone by the learned potential PET-MAD, with every mass set to 25 u, and four hydrogens on each face, which extra anions balance (two H₂O in an oxide). Restraints kept it within 21 Å, the anions apart, and each hydrogen on an anion near its face. That potential, with D3's dispersion, laid the sheet on the film and set the stack's height. Then r²SCAN+rVV10 relaxed its atoms for up to about eight steps at Γ, and r²SCAN at one other k-point lined up the sheet and the film's middle by the potentials at their atoms. The insulator's edges are medians over 6 cells of the glass alone, which PET-MAD quenched and r²SCAN relaxed. They are from PBE0 with 1/ε∞ of exact exchange, in one snapshot of PET-MAD's zero-point and 300 K vibrations. The sheet is cut from the 2H crystal, as r²SCAN+rVV10 relaxes that. Its edges are the free sheet's in HSE06, each moved as spin–orbit coupling moves r²SCAN's. The code is our DFT code, but for the crystal, the spin–orbit shifts and the glass's ε∞, which are VASP's.", "check_against_measurements": {"summary": "This method failed its check, against 20 barriers for holes by photoemission on MoS₂ and WS₂ of one or more layers. A change of insulator was 1.31 eV off (root mean square), where 0.5 was allowed and predicting no change gives 1.28. The values were 1.0 eV off, and the worst, one each of TiO₂ and ZnO, 2.5 eV. Three changes of channel on silica were 0.95 eV off, against 0.57. Six conduction edges by internal photoemission were from 0.4 eV too low to 1.4 eV too high. These figures are from before hydrogen was tethered to the anions in the melt. The channel's gap, which the barrier for electrons subtracts, is unchecked, as are the density, the permittivity and the bonds.", "properties": {}}, "caveats": ["The barriers rest on the dipoles of the film's faces, which the potential and the assumed amount of hydrogen set, and the standard errors leave that out. The potential feels no long-range field, and nothing keeps a film unpolarised. So a stack's barriers are for the film's middle, between faces whose own can differ by 2 eV. An insulator that is grown on a sheet may meet it quite differently, and its screening of the sheet's gap isn't included.", "A stack has a gap if r²SCAN gives it over 0.3 eV at its one k-point. The others are averaged in, and the mean is unsound if they are the majority.", "By our own rule, a cell is partly crystallised if its cations' strongest Bragg peak is over half a perfect crystal's. Glassy ones have 0.15 to 0.4 of it, and some lie between.", "The hybrid's gaps of these glasses can miss those of real films by about 2 eV either way. Silica's is 9.9 eV against a measured 8.9 (Afanas'ev and Stesmans, 2000).", "The quick quench leaves defects in some films, such as molecules of water, or silicon with under four anions."], "against_photoemission": "This very pair wasn't compared. In the check's HfO₂ on multilayer MoS₂, the barrier for holes is 0.19 eV above the median of 2 series of measurements (whose values span 0.2 eV). This design may miss by another amount.", "this_stack": {"electron_barrier_ev": 2.633, "hole_barrier_ev": 1.678, "r2scan_gap_at_one_k_point_ev": 2.144}, "mean_of_all_stacks": {"electron_barrier_ev": 2.424, "hole_barrier_ev": 1.885, "percent_with_a_gap": 100.0}, "partly_crystallised": false, "strongest_bragg_peak_of_the_cations": 0.418, "closest_pair_across_without_hydrogen": {"atoms": "S–O", "angstrom": 3.14}, "hydrogens_on_no_anion": 0, "oxygens_with_two_or_more_hydrogens": 0, "quench_ps": 14.1, "structure_from_learned_potential": {"lattice_angstrom": [[11.0, 0.0, 0.0], [-5.5, 9.526, 0.0], [0.0, 0.0, 26.278]], "sites_fractional": [["Mo", 0.1664, 0.6587, 0.0565], ["S", 0.8333, 0.3263, 0.9985], ["S", 0.8336, 0.3264, 0.1159], ["Mo", 0.3337, 0.9936, 0.0566], ["S", 0.9999, 0.6596, 0.9976], ["S", 0.0005, 0.6597, 0.116], ["Mo", 0.1681, 0.1592, 0.0575], ["S", 0.8339, 0.8259, 0.9979], ["S", 0.8339, 0.8257, 0.1162], ["Mo", 0.3343, 0.4925, 0.057], ["S", 0.002, 0.1583, 0.9985], ["S", 0.0008, 0.1592, 0.1165], ["Mo", 0.5009, 0.8253, 0.0564], ["S", 0.1673, 0.4918, 0.9977], ["S", 0.1673, 0.4925, 0.1159], ["Mo", 0.5008, 0.3264, 0.057], ["S", 0.167, 0.9932, 0.9978], ["S", 0.1675, 0.9926, 0.1161], ["Mo", 0.667, 0.659, 0.0569], ["S", 0.334, 0.3258, 0.998], ["S", 0.3346, 0.3268, 0.1164], ["Mo", 0.8342, 0.9923, 0.0571], ["S", 0.5006, 0.6582, 0.9976], ["S", 0.5005, 0.6596, 0.116], ["Mo", 0.6661, 0.1587, 0.057], ["S", 0.3338, 0.8262, 0.9974], ["S", 0.3346, 0.8271, 0.1149], ["Mo", 0.8337, 0.4938, 0.057], ["S", 0.5008, 0.16, 0.9978], ["S", 0.4999, 0.1596, 0.116], ["Mo", 0.0009, 0.8261, 0.057], ["S", 0.6671, 0.493, 0.9978], ["S", 0.6673, 0.4934, 0.1162], ["Mo", 0.001, 0.3254, 0.0571], ["S", 0.6682, 0.9934, 0.9977], ["S", 0.6665, 0.9921, 0.1158], ["O", 0.6248, 0.7811, 0.7724], ["P", 0.4628, 0.264, 0.7539], ["O", 0.1381, 0.6466, 0.4585], ["Hf", 0.7703, 0.4186, 0.3882], ["O", 0.7618, 0.5225, 0.3267], ["Hf", 0.1659, 0.6828, 0.6983], ["O", 0.9626, 0.2597, 0.8051], ["O", 0.1965, 0.6732, 0.3375], ["O", 0.4265, 0.4404, 0.4898], ["O", 0.1447, 0.9266, 0.4301], ["Hf", 0.187, 0.0782, 0.3769], ["O", 0.2856, 0.2118, 0.4354], ["O", 0.9058, 0.3439, 0.556], ["O", 0.5526, 0.8203, 0.8855], ["O", 0.7153, 0.7782, 0.3736], ["O", 0.8192, 0.3498, 0.7434], ["P", 0.869, 0.2633, 0.8464], ["Hf", 0.1922, 0.157, 0.6072], ["Hf", 0.7539, 0.4079, 0.5778], ["O", 0.4231, 0.9164, 0.8186], ["O", 0.2846, 0.4547, 0.2821], ["O", 0.9502, 0.5784, 0.5457], ["O", 0.3093, 0.3504, 0.637], ["Hf", 0.0819, 0.7565, 0.585], ["O", 0.1173, 0.2064, 0.7382], ["O", 0.5778, 0.2515, 0.4018], ["Hf", 0.3413, 0.7562, 0.4978], ["Hf", 0.1164, 0.0282, 0.7347], ["Hf", 0.9459, 0.204, 0.401], ["P", 0.6336, 0.9229, 0.5816], ["P", 0.1773, 0.31, 0.304], ["Hf", 0.9164, 0.9146, 0.5462], ["O", 0.3277, 0.9989, 0.3578], ["O", 0.2157, 0.0729, 0.6703], ["Hf", 0.6816, 0.8851, 0.312], ["O", 0.0046, 0.6762, 0.6597], ["Hf", 0.7065, 0.1879, 0.701], ["O", 0.0651, 0.8525, 0.3314], ["O", 0.3259, 0.1367, 0.7742], ["O", 0.3729, 0.8184, 0.7063], ["O", 0.3869, 0.5995, 0.6769], ["O", 0.8077, 0.0665, 0.452], ["O", 0.4653, 0.5696, 0.5864], ["O", 0.1438, 0.9668, 0.5785], ["O", 0.2062, 0.6695, 0.6208], ["Hf", 0.774, 0.4706, 0.7964], ["Hf", 0.5446, 0.7932, 0.7022], ["Hf", 0.2152, 0.2889, 0.4963], ["Hf", 0.0321, 0.4629, 0.4993], ["O", 0.7487, 0.0687, 0.5669], ["O", 0.3184, 0.2027, 0.5386], ["O", 0.7961, 0.8107, 0.2817], ["O", 0.496, 0.8724, 0.5542], ["O", 0.8357, 0.2835, 0.3701], ["O", 0.5155, 0.737, 0.474], ["Hf", 0.5066, 0.3022, 0.4711], ["O", 0.0667, 0.2332, 0.2611], ["O", 0.777, 0.7806, 0.4816], ["O", 0.0664, 0.077, 0.5028], ["Hf", 0.5014, 0.4958, 0.6565], ["O", 0.8122, 0.9404, 0.8331], ["O", 0.6684, 0.4908, 0.4403], ["Hf", 0.0296, 0.3221, 0.7308], ["Hf", 0.8441, 0.7218, 0.3376], ["Hf", 0.4857, 0.0369, 0.4006], ["O", 0.1199, 0.5286, 0.744], ["O", 0.1378, 0.3127, 0.5655], ["O", 0.6128, 0.9218, 0.6399], ["Hf", 0.8575, 0.6275, 0.4793], ["Hf", 0.9214, 0.222, 0.6093], ["Hf", 0.6139, 0.9283, 0.8228], ["O", 0.11, 0.3347, 0.3505], ["O", 0.0088, 0.8116, 0.5115], ["O", 0.8708, 0.4439, 0.4584], ["O", 0.0751, 0.3315, 0.4574], ["Hf", 0.8329, 0.6972, 0.6703], ["O", 0.36, 0.8396, 0.4278], ["O", 0.7424, 0.2647, 0.6315], ["O", 0.6943, 0.8256, 0.5667], ["O", 0.9003, 0.7776, 0.601], ["O", 0.8641, 0.4004, 0.8483], ["O", 0.0762, 0.3881, 0.6527], ["O", 0.4564, 0.3767, 0.724], ["O", 0.6502, 0.6993, 0.675], ["O", 0.5134, 0.1797, 0.7197], ["Hf", 0.8171, 0.7821, 0.7894], ["O", 0.9317, 0.6653, 0.4026], ["O", 0.6027, 0.9997, 0.7412], ["O", 0.798, 0.6078, 0.7419], ["O", 0.6836, 0.4922, 0.6379], ["O", 0.797, 0.6336, 0.8364], ["O", 0.8064, 0.0889, 0.2957], ["Hf", 0.5743, 0.6224, 0.5224], ["O", 0.5672, 0.3303, 0.7981], ["O", 0.2388, 0.5636, 0.5316], ["O", 0.6128, 0.2913, 0.53], ["O", 0.2091, 0.6705, 0.2238], ["O", 0.2523, 0.8489, 0.5343], ["Hf", 0.3876, 0.9684, 0.754], ["O", 0.9982, 0.0597, 0.3793], ["O", 0.8701, 0.1629, 0.6877], ["Hf", 0.6898, 0.8708, 0.4353], ["O", 0.1803, 0.8554, 0.7397], ["O", 0.9146, 0.8746, 0.7182], ["O", 0.9771, 0.0686, 0.6049], ["O", 0.7105, 0.5591, 0.5377], ["O", 0.6097, 0.9499, 0.3776], ["O", 0.9383, 0.2518, 0.8971], ["O", 0.4949, 0.784, 0.2817], ["O", 0.2482, 0.2243, 0.3177], ["O", 0.4203, 0.0802, 0.4689], ["Hf", 0.2965, 0.6451, 0.2827], ["Hf", 0.1606, 0.7681, 0.3949], ["O", 0.7193, 0.1382, 0.8422], ["Hf", 0.2194, 0.0021, 0.5014], ["O", 0.0308, 0.9203, 0.808], ["Hf", 0.254, 0.509, 0.6091], ["H", 0.1114, 0.8641, 0.2992], ["H", 0.9676, 0.1727, 0.2729], ["H", 0.793, 0.162, 0.311], ["H", 0.2321, 0.7085, 0.19], ["H", 0.4606, 0.7868, 0.8996], ["H", 0.9026, 0.2752, 0.9273], ["H", 0.0799, 0.8788, 0.824], ["H", 0.8926, 0.0033, 0.853]]}, "structure_after_r2scan": {"lattice_angstrom": [[11.0, 0.0, 0.0], [-5.5, 9.526, 0.0], [0.0, 0.0, 26.278]], "sites_fractional": [["Mo", 0.1805, 0.6519, 0.0588], ["S", 0.8472, 0.319, 0.0007], ["S", 0.8476, 0.3192, 0.1186], ["Mo", 0.3478, 0.9865, 0.0586], ["S", 0.0141, 0.6525, 0.9994], ["S", 0.0144, 0.6529, 0.1183], ["Mo", 0.1814, 0.1526, 0.0593], ["S", 0.8477, 0.8196, 0.9994], ["S", 0.8479, 0.8191, 0.1184], ["Mo", 0.3479, 0.486, 0.059], ["S", 0.0151, 0.1522, 0.0], ["S", 0.0147, 0.1523, 0.1188], ["Mo", 0.5154, 0.8192, 0.0587], ["S", 0.1808, 0.4852, 0.9995], ["S", 0.1813, 0.4859, 0.1185], ["Mo", 0.5148, 0.3195, 0.0591], ["S", 0.1809, 0.9864, 0.9995], ["S", 0.1812, 0.9856, 0.1184], ["Mo", 0.6811, 0.6526, 0.0589], ["S", 0.348, 0.3193, 0.9997], ["S", 0.3481, 0.3197, 0.1186], ["Mo", 0.848, 0.986, 0.0592], ["S", 0.5145, 0.6522, 0.9994], ["S", 0.5147, 0.6528, 0.1184], ["Mo", 0.6803, 0.1516, 0.0593], ["S", 0.3479, 0.819, 0.9993], ["S", 0.3486, 0.82, 0.1174], ["Mo", 0.8477, 0.4867, 0.0592], ["S", 0.5149, 0.153, 0.9995], ["S", 0.5138, 0.1523, 0.1185], ["Mo", 0.0145, 0.8193, 0.0588], ["S", 0.6811, 0.4862, 0.9996], ["S", 0.6812, 0.4864, 0.1186], ["Mo", 0.015, 0.3189, 0.0594], ["S", 0.6819, 0.9864, 0.9995], ["S", 0.681, 0.9852, 0.1186], ["O", 0.6197, 0.7822, 0.772], ["P", 0.4583, 0.2662, 0.7531], ["O", 0.1334, 0.6487, 0.4582], ["Hf", 0.7639, 0.42, 0.3879], ["O", 0.7576, 0.5242, 0.3261], ["Hf", 0.1614, 0.6845, 0.6976], ["O", 0.9558, 0.2607, 0.8038], ["O", 0.1929, 0.6731, 0.3384], ["O", 0.4225, 0.4424, 0.4897], ["O", 0.1423, 0.9297, 0.4297], ["Hf", 0.1839, 0.0805, 0.3761], ["O", 0.2814, 0.2157, 0.4341], ["O", 0.9034, 0.3475, 0.5558], ["O", 0.5477, 0.8232, 0.8848], ["O", 0.7155, 0.781, 0.3734], ["O", 0.8135, 0.3536, 0.7435], ["P", 0.8625, 0.2633, 0.8455], ["Hf", 0.1887, 0.1594, 0.6053], ["Hf", 0.7513, 0.411, 0.5772], ["O", 0.4174, 0.9172, 0.817], ["O", 0.275, 0.4525, 0.2793], ["O", 0.947, 0.581, 0.5447], ["O", 0.3086, 0.3524, 0.6348], ["Hf", 0.0783, 0.7581, 0.5842], ["O", 0.1164, 0.2097, 0.7384], ["O", 0.572, 0.2538, 0.402], ["Hf", 0.3372, 0.757, 0.4968], ["Hf", 0.1131, 0.0297, 0.7339], ["Hf", 0.9392, 0.2036, 0.3997], ["P", 0.6292, 0.9261, 0.5809], ["P", 0.1689, 0.3078, 0.3017], ["Hf", 0.9126, 0.9175, 0.5454], ["O", 0.3264, 0.0029, 0.3574], ["O", 0.2103, 0.0773, 0.6694], ["Hf", 0.6767, 0.8836, 0.312], ["O", 0.9997, 0.6763, 0.6585], ["Hf", 0.7042, 0.1925, 0.7009], ["O", 0.0635, 0.8558, 0.331], ["O", 0.3221, 0.1385, 0.7735], ["O", 0.3683, 0.8177, 0.7059], ["O", 0.383, 0.6002, 0.676], ["O", 0.8061, 0.0661, 0.4519], ["O", 0.4635, 0.5736, 0.5857], ["O", 0.1417, 0.9689, 0.5783], ["O", 0.2026, 0.6703, 0.62], ["Hf", 0.7698, 0.474, 0.7966], ["Hf", 0.5404, 0.7941, 0.7015], ["Hf", 0.211, 0.2921, 0.4947], ["Hf", 0.027, 0.4637, 0.4981], ["O", 0.7428, 0.0732, 0.567], ["O", 0.3161, 0.205, 0.5368], ["O", 0.79, 0.8094, 0.2809], ["O", 0.4912, 0.8743, 0.5534], ["O", 0.8251, 0.2808, 0.3702], ["O", 0.5111, 0.7381, 0.4734], ["Hf", 0.5018, 0.3036, 0.4713], ["O", 0.0595, 0.2278, 0.2586], ["O", 0.7732, 0.7811, 0.4811], ["O", 0.065, 0.0806, 0.5031], ["Hf", 0.4981, 0.4984, 0.6559], ["O", 0.8076, 0.9444, 0.8319], ["O", 0.6643, 0.493, 0.4404], ["Hf", 0.0286, 0.3241, 0.7301], ["Hf", 0.8419, 0.7235, 0.3365], ["Hf", 0.4835, 0.0402, 0.4001], ["O", 0.1158, 0.5309, 0.7433], ["O", 0.1343, 0.3141, 0.5643], ["O", 0.6071, 0.922, 0.6392], ["Hf", 0.8549, 0.6311, 0.4787], ["Hf", 0.9178, 0.2251, 0.609], ["Hf", 0.608, 0.9294, 0.8217], ["O", 0.0986, 0.3326, 0.3474], ["O", 0.0058, 0.8151, 0.511], ["O", 0.867, 0.4465, 0.4575], ["O", 0.0693, 0.3322, 0.4557], ["Hf", 0.8299, 0.7, 0.6696], ["O", 0.3562, 0.8432, 0.4276], ["O", 0.7405, 0.2701, 0.6317], ["O", 0.6911, 0.8303, 0.5653], ["O", 0.8969, 0.7809, 0.6003], ["O", 0.8588, 0.4009, 0.8485], ["O", 0.0751, 0.3887, 0.6521], ["O", 0.4509, 0.3785, 0.7233], ["O", 0.6471, 0.7022, 0.6744], ["O", 0.5101, 0.1834, 0.7186], ["Hf", 0.8122, 0.7842, 0.7888], ["O", 0.9277, 0.6679, 0.4021], ["O", 0.5987, 0.0018, 0.7403], ["O", 0.7944, 0.6099, 0.7415], ["O", 0.6803, 0.4956, 0.6374], ["O", 0.7907, 0.6363, 0.8362], ["O", 0.8022, 0.0881, 0.2958], ["Hf", 0.5714, 0.6242, 0.5216], ["O", 0.5629, 0.3335, 0.7972], ["O", 0.2343, 0.5635, 0.5303], ["O", 0.6102, 0.2934, 0.53], ["O", 0.2071, 0.6794, 0.2246], ["O", 0.2476, 0.8483, 0.5336], ["Hf", 0.3845, 0.9706, 0.7525], ["O", 0.9953, 0.061, 0.3789], ["O", 0.8673, 0.1665, 0.6877], ["Hf", 0.6859, 0.8712, 0.4347], ["O", 0.1772, 0.8591, 0.7373], ["O", 0.9108, 0.8769, 0.7177], ["O", 0.973, 0.0716, 0.6039], ["O", 0.7072, 0.5612, 0.5373], ["O", 0.6063, 0.9499, 0.3775], ["O", 0.9311, 0.2467, 0.8956], ["O", 0.488, 0.7789, 0.2834], ["O", 0.2422, 0.2254, 0.3165], ["O", 0.4167, 0.0824, 0.4685], ["Hf", 0.2897, 0.6435, 0.283], ["Hf", 0.1569, 0.7702, 0.3949], ["O", 0.7121, 0.1396, 0.841], ["Hf", 0.2167, 0.0033, 0.501], ["O", 0.0254, 0.9206, 0.8068], ["Hf", 0.2517, 0.5114, 0.6079], ["H", 0.1119, 0.8681, 0.2991], ["H", 0.9604, 0.1691, 0.2709], ["H", 0.7874, 0.1621, 0.3094], ["H", 0.2487, 0.7334, 0.1942], ["H", 0.456, 0.7855, 0.8996], ["H", 0.8971, 0.27, 0.9263], ["H", 0.0732, 0.8947, 0.8313], ["H", 0.8878, 0.0096, 0.8514]]}, "definitions": "The barrier for holes is the channel's valence edge less the insulator's, and that for electrons is the insulator's conduction edge less the channel's. By our own rule, the glass's valence edge passes over one filled level for every 20 anions, which in oxides usually puts it 0.2 to 0.7 eV under the highest, and with nitrogen can put it further. Its conduction edge passes over up to as many empty levels that are spread over fewer than ten atoms.", "run_times": ["r²SCAN and HSE06 on the channel in our DFT code, 2 runs (3 to 12 atoms): 8 to 30 s each on 16 vCPUs (AMD EPYC, Intel Xeon).", "melt, quench and vibrations of the glass with PET-MAD, 6 runs (110 atoms): 2,249 to 2,726 s each on 4 vCPUs (AMD EPYC).", "r²SCAN relaxation of the glass in our DFT code, 6 runs (110 atoms): 255 to 842 s each on 16 vCPUs (AMD EPYC).", "levels of the glass in our DFT code, once with HSE06 and twice with dielectric-dependent PBE0, 6 runs (110 atoms): 584 to 987 s each on 16 vCPUs (AMD EPYC, Intel Xeon).", "melt and quench of the film with PET-MAD, 16 runs (125 atoms): 1,835 to 2,173 s each on 4 vCPUs (AMD EPYC).", "relaxation of the sheet on the film with PET-MAD and D3, 16 runs (161 atoms): 470 to 1,150 s each on 4 vCPUs (AMD EPYC).", "r²SCAN+rVV10 relaxation of the stack in our DFT code, 16 runs (161 atoms): 101 to 200 s each on 16 vCPUs (AMD EPYC, Intel Xeon)."]}